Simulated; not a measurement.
{"formula": "AlTaW2O8", "space_group": "P2/c", "property": "altermagnetism and spin splitting", "method": {"name": "r²SCAN+U (U = 3 eV on W)", "program": "dft", "known_error": "Its classing of a given order agreed with a second analysis for all 137 antiferromagnets in our tests, so it is as sure as the calculated order and structure."}, "notes": ["The values leave out spin–orbit coupling.", "The remaining notes are on the crystal's structure and ground state.", "The gap in r²SCAN+U may be too narrow, but a U on Mo or W can also open a gap in a crystal that is really a metal.", "The magnetic orders were compared without spin–orbit coupling, which is strong on W, and can change which is lowest.", "r²SCAN+U can choose the wrong magnetic order, or give one to a crystal that really has none."], "caution": "The crystal's structure or ground state is in some doubt; see the notes after the results.", "structure": {"cell": {"a": 5.075, "b": 5.56, "c": 10.633, "beta": 119.67}, "sites": [["Al", "2e", 0, 0.1653, 0.25], ["Ta", "2f", 0.5, 0.8631, 0.25], ["W", "4g", 0.2423, 0.3507, 0.9976], ["O", "4g", 0.0223, 0.3799, 0.1205], ["O", "4g", 0.0512, 0.1028, 0.6372], ["O", "4g", 0.4288, 0.133, 0.3581], ["O", "4g", 0.4809, 0.3679, 0.8815]], "relaxed_in": "r²SCAN+U (U = 3 eV on W)", "starting_structure": "a calculated one from the Alexandria database"}, "values": {"is_altermagnet": false, "largest_spin_moment_within_a_sphere_μB": 0.89, "best_other_order_less_best_altermagnet_meV_per_magnetic_atom": -89}, "ground_state": {"method": "r²SCAN+U", "program": "dft", "energy_above_hull_meV_per_atom": 53, "magnetic_order": "antiferromagnetic"}, "notes_on_the_results": {"notes": ["In the calculated order, spins are opposed in all of the W–W pairs at 2.99 Å and in all at 3.08 Å. The real crystal's pattern can be another.", "It isn't an altermagnet, since an inversion takes one spin's atoms to the other's, which makes the two spins' bands the same at every k-point. Of the orders that were searched, the best altermagnet lies 89 meV per W higher.", "The remaining notes are on the crystal's structure and ground state.", "Learned potentials relaxed some other structures of this formula and put them higher, and DFT didn't calculate them, so one may still be lower.", "A U works against bonds between atoms of Mo or W, and favours moments in their place. In this crystal, atoms of Mo or W have moments, and their polyhedra share edges or faces. Not all such neighbours really bond. But if these do, their moments, their couplings and the gap may be false, and a form with shorter bonds may be more stable. An oxide may also seem much more stable than it is: of 36 with such moments, the U lowered the energy above the hull in 28, and by over 100 meV per atom in 11."]}}